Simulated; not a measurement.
{"formula": "TeSe2", "space_group": "R-3m", "property": "infrared spectrum", "method": {"name": "r²SCAN+rVV10, from the harmonic vibrations at Γ and the Born charges, with the response to a field in r²SCAN", "program": "dft", "known_error": "In our tests of r²SCAN on 200 measured infrared and Raman lines of 41 crystals, half of the frequencies were within 1.6% and nine in ten within 7%, soft ones worst, but no intensity was compared with a measurement."}, "notes": ["By symmetry, the optical modes are A1g + Eg, seen in Raman spectra alone; and A2u + Eu, seen in infrared spectra alone.", "The lines are at their harmonic, transverse frequencies. Stability away from Γ wasn't calculated. Intensities are areas, averaged over directions and for a mole of the formula as it's written. A relative one has the largest as 100, and is null where symmetry forbids the line. Brackets give the direction of the field that is absorbed. Only the main shares of the kinetic energy are given. A line with no motion named may still stretch bonds.", "The remaining notes are on the crystal's structure and ground state.", "The ground state's two gaps alone don't show whether spin–orbit coupling has inverted the bands.", "With spin–orbit coupling a gap in r²SCAN+rVV10 is usually too narrow, unless the bands are inverted, so it needn't be nearer the real one than the gap without."], "caution": "Some of these results are doubtful; see the notes after them.", "values": {"infrared_active_lines": 2, "strongest_line_cm-1": null}, "structure": {"cell": {"a": 3.937, "c": 18.793}, "sites": [["Te", "3a", 0, 0, 0], ["Se", "6c", 0, 0, 0.2448]], "relaxed_in": "r²SCAN+rVV10", "starting_structure": "a calculated one from the Alexandria database"}, "ground_state": {"method": "r²SCAN+rVV10", "program": "dft", "energy_above_hull_meV_per_atom": 18, "magnetic_order": "none"}, "notes_on_the_results": {"notes": ["In r²SCAN+rVV10 the least direct gap is only 0.23 eV, which is too small for us to rely on the response to a field. So the spectrum's numbers are only as calculated, and none but the number of lines counts as a value.", "The Born charges, as means over directions and each element's atoms, are 6.32 for Te and −3.16 for Se.", "Spin–orbit coupling more than halves the gap in r²SCAN+rVV10, so these values, which leave it out, may be far off.", "The remaining notes are on the crystal's structure and ground state.", "The crystal lies 18 meV per atom above another structure of this formula, one from the Materials Project in space group C2, whose strongest bonds, judged by their lengths, form chains.", "In r²SCAN+rVV10, a gap as narrow as this crystal's is often half the real one, or less."]}, "run_times": {"this_property": ["r²SCAN+rVV10 finite-difference Γ-point phonons with their ground state (3 atoms, 500 k-points): 23 s on 16 vCPUs (AMD EPYC).", "r²SCAN DFPT permittivity and Born charges with their ground state (3 atoms, 500 k-points, 2,048-point k-mesh for the field's response in a reduced basis): 6.8 min on 4 vCPUs (AMD EPYC).", "Together these used 34 vCPU-minutes."]}}